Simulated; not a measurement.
{"material": "NiSb", "family": "compounds of solder joints and wire bonds", "design": {"compound": "NiSb", "pad": "Ni", "solder": "Sb"}, "formula": "NiSb", "started_from": "a measured structure of the plain compound (Acta Chemica Scandinavica 23, 2621, 1969; Crystallography Open Database 1538728)", "space_group_of_that_start": "P6_3/mmc", "method": "r²SCAN, at 0 K, with the cell and atoms relaxed and without spin–orbit coupling", "check_against_measurements": {"summary": "For plain compounds the change of volume passed its check against diffraction, where differences between two missed by 1.6 percentage points (root mean square, 106 crystals), or 2.1 for those of Fe and Co (19). Differences in the heat missed calorimetry's by 11 kJ for each mole of atoms on 44 crystals, and by 9 on 8 of Fe and Co. Young's modulus was compared with measurements on 15, one of them calculated in another structure, while Fe₃Al, tried later, gave no value. The energy above rivals is unchecked.", "properties": {"change of volume": {"bar": "met", "least_change_taken_as_resolved": "2.2 percentage points"}, "heat of reaction": {"bar": "missed, with an error in a change of 11 kJ for each mole of atoms, against a bar of 8 and 27 for predicting no change", "least_change_taken_as_resolved": "11.1 kJ/mol of atoms"}, "Young's modulus": {"bar": "missed, with an error in a ratio of a factor of 1.33, against a bar of 1.22 and 1.58 for predicting no change", "least_change_taken_as_resolved": "34%"}}}, "warnings": "The compound is in the lowest of the ordered structures that were tried, which isn't always the one that is known, and it may form only when hot or under pressure. Most measured compounds of Cu, Ni, Fe and Co give out more heat than is calculated, so a positive heat needn't mean that one doesn't form. The rivals are the elements and a list of binary compounds, calculated in the same way, with no solid solutions or ternary compounds. Phonons aren't tested.", "volume_change_on_forming_from_the_solid_elements_percent": -18.71, "heat_of_formation_kJ_per_mole_of_atoms": -24.6, "energy_above_its_rivals_kJ_per_mole_of_atoms": -8.71, "rivals_lowest_mixture_by_shares_of_the_atoms": {"Ni5Sb2": 0.437, "NiSb2": 0.563}, "largest_move_of_an_atom_on_relaxing_angstrom": 0.0, "largest_strain_of_the_cells_shape_percent": 0.1, "passes_the_test_of_stability": true, "test_of_stability": "On relaxing, no atom moves by over 0.6 Å and the cell's shape strains by at most 12%. The crystal also lies at most 5 kJ for each mole of atoms above its rivals, or, if the compound without additives already lies above its own rivals, at most 5 kJ more than that.", "volume_cubic_angstrom_per_atom": 17.119, "density_g_per_cm3": 8.752, "structure_before_relaxing": {"cell_angstrom": [[3.935, 0.0, 0.0], [-1.9675, 3.4078, 0.0], [0.0, 0.0, 5.136]], "symbols": ["Ni", "Ni", "Sb", "Sb"], "fractional_positions": [[0.0, 0.0, 0.0], [0.0, 0.0, 0.5], [0.33333, 0.66667, 0.25], [0.66667, 0.33333, 0.75]]}, "structure_after_relaxing": {"cell_angstrom": [[3.9303, 0.0, 0.0], [-1.9651, 3.4037, 0.0], [0.0, 0.0, 5.1189]], "symbols": ["Ni", "Ni", "Sb", "Sb"], "fractional_positions": [[0.0, 0.0, 0.0], [0.0, 0.0, 0.5], [0.33333, 0.66667, 0.25], [0.66667, 0.33333, 0.75]]}, "hill_moduli_GPa": {"young": 150.6, "bulk": 124.3, "shear": 58.0}, "elastic_constants_in_the_relaxed_structures_axes_GPa": [[196.8, 100.0, 82.6, -0.0, 0.0, -0.0], [100.0, 196.8, 82.6, -0.0, 0.0, 0.0], [82.6, 82.6, 196.0, -0.0, 0.0, -0.0], [-0.0, -0.0, -0.0, 68.5, 0.0, 0.0], [0.0, 0.0, 0.0, 0.0, 68.5, -0.0], [-0.0, 0.0, -0.0, 0.0, -0.0, 48.4]], "elasticity": "Voigt order xx, yy, zz, yz, xz, xy, with engineering shears, from stresses under strains of about 1% with the atoms relaxed. The moduli are Hill's means for random grains.", "run_times": ["r²SCAN relaxation of the cell, 2 runs (4 atoms): 38 to 134 s each on 4 vCPUs (Intel Xeon).", "r²SCAN relaxation in a strained cell, 4 runs (4 atoms): 45 to 308 s each on 4 vCPUs (Intel Xeon).", "r²SCAN relaxation in a strained cell (4 atoms): 36 s on 16 vCPUs (AMD EPYC).", "r²SCAN bands in the DFT code (4 atoms): 10 s on 16 vCPUs (Intel Xeon)."]}